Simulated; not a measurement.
{"formula": "MnTi2Te4", "space_group": "C2/m", "property": "orbital make-up of the electronic states", "method": {"name": "r²SCAN, with Löwdin's projections of the states", "program": "our DFT code", "known_error": "In our tests on 61 crystals, our DFT code and VASP agreed within 0.05 eV on a centre and 1 point on a share nine times in ten, but another choice of orbitals often changes a share by 10 to 60% of itself, and typically moves a centre by 0.1 eV, or by 0.3 for an early metal's d and 0.7 for a metal's p."}, "notes": ["Our DFT code projects the states on free atoms' orbitals, made orthogonal by Löwdin's method, and our own script averages over energy, so counts and shares are approximate.", "A shell's centre is the mean energy of the middle 80% of its filled states, over all its element's atoms, and its marks are the means around their 10% and 90% points. Its count includes its share of the bonds, so a formally empty shell has one too.", "Energies are from the Fermi level, and states are counted down to −12 eV, or −17 for Ti 3d, Te 5s and Te 5p. A shell may have gaps between its marks, so its centre is a mean and needn't be a level. Weight in a distant band can pull a mark far out, and the centre too.", "Densities of states are of both spins, and are converged to about 5%, except beside narrow peaks and in dips. Those at the Fermi level are averaged over about 0.1 eV, so beside a steep edge they take in its tail.", "The rest of the states lies in shells that aren't named, such as most elements' outer s, or in no orbital, as between the atoms. Most metals' empty p shells aren't projected on, so their neighbours' counts and shares take in part of that weight.", "These states are calculated without spin–orbit coupling, which would split Te 5p.", "The remaining notes are on the crystal's structure and ground state.", "r²SCAN can give a metal moments that are too large, or that the real one lacks, and can choose the wrong order."], "caution": "The crystal's structure or ground state is in some doubt; see the notes after the results.", "structure": {"cell": {"a": 14.772, "b": 3.931, "c": 6.934, "beta": 117.54}, "sites": [["Mn", "2a", 0, 0, 0], ["Ti", "4i", 0.2508, 0, 0.2928], ["Te", "4i", 0.1139, 0, 0.4569], ["Te", "4i", 0.3627, 0, 0.0291]], "relaxed_in": "r²SCAN", "starting_structure": "a calculated one from the Alexandria database"}, "values": {"filled_shells": {"Mn 3d": {"electrons_per_atom": 5.4, "centre_eV": -3.59, "lower_mark_eV": -4.6, "upper_mark_eV": -1.7}, "Ti 3d": {"electrons_per_atom": 2.8, "centre_eV": -1.92, "lower_mark_eV": -5.3, "upper_mark_eV": -0.3}, "Te 5s": {"electrons_per_atom": 1.8, "centre_eV": -11.49, "lower_mark_eV": -12.2, "upper_mark_eV": -9.3}, "Te 5p": {"electrons_per_atom": 4.6, "centre_eV": -3.13, "lower_mark_eV": -5.1, "upper_mark_eV": -1.3}}, "states_at_the_fermi_level_per_eV_per_atom": 0.24, "mean_states_per_eV_per_atom_in_ranges_from_the_fermi_level": {"−1.5 to 0 eV": 0.47, "−0.3 to 0 eV": 0.45, "0 to 0.3 eV": 0.18, "0 to 1.5 eV": 0.81}, "shares_at_the_fermi_level_percent": {"Ti 3d": 62, "Te 5p": 30, "Mn 3d": 5, "Te 5s": 1, "the rest": 3}, "states_at_the_fermi_level_per_eV_per_atom_of_its_element": {"Mn 3d": 0.081, "Ti 3d": 0.51, "Te 5s": 0.002, "Te 5p": 0.13}}, "ground_state": {"method": "r²SCAN", "program": "our DFT code", "energy_above_hull_meV_per_atom": 0, "magnetic_order": "ferrimagnetic", "kind_of_order_is_decided_in_this_method": false}, "notes_on_the_results": {"notes": ["Within 1.5 eV of the Fermi level the density of states, per eV and atom and averaged over about 0.1 eV, is highest (1.49) at +0.90 eV. Within 1.5 eV of the Fermi level it is lowest (0.17) at +0.15 eV.", "The remaining notes are on the crystal's structure and ground state.", "The magnetic order is undecided, since the lowest states are too close to rank with confidence."]}, "run_times": {"this_property": ["Our DFT code, r²SCAN single point with density of states (7 atoms, 600 k-points, 3,179-point k-mesh for the density of states, spin-polarised): 1.8 min on 16 vCPUs (AMD EPYC)."]}}